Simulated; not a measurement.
{"formula": "MoFe2P12", "space_group": "Pbcn", "property": "point defect", "of": {"defect": "Mo vacancy"}, "method": {"name": "r²SCAN supercell at one k-point, searched from several starting structures in PBEsol, corrected for its size, and set against HSE06's band edges", "program": "VASP 6.6.1, with our DFT code for the band edges and the permittivity, and pydefect 0.10.1 for the correction"}, "notes": ["Charges from +2 to −4 were calculated, in a supercell of 120 atoms whose images lie 11.4 Å apart. There, at one mean-value k-point, away from Γ, VASP relaxed 19 defect structures with PBEsol, and then, with r²SCAN, the best at each charge that the defect held. A relaxation stops, often at its first step in the second functional, once it is predicted to gain under 4 meV more in the first or 8 meV in the second, and that gain is counted. One that runs out of steps may have up to 50 meV left. The size correction (after Kumagai and Oba) uses a static permittivity of 23 to 24 by axis, from our DFT code's perturbation theory with r²SCAN. That functional gives this crystal a direct gap of only 0.53 eV, so the permittivity is a rough one, from a coarse k-mesh that avoids the points of high symmetry.", "Two or more of the vacancy's holes can bond the anions around it in many ways, and the search began from few of those. In our tests on cations' vacancies a wider one lowered some states by over 1 eV, and changed the stable charges of 25 of 38, mostly by adding a positive one low in the gap. So at the charges that hold that many holes the energy may be too high, and a stable charge or a level may be missing or wrong.", "The remaining notes are on the crystal's structure and ground state.", "r²SCAN puts the magnetic metals Cr, Fe and Co too low in energy beside many of their compounds, so one that has been made can seem unstable, most of all where that element is among its competing phases."], "caution": "Some of these results are doubtful; see the notes after them.", "structure": {"cell": {"a": 13.734, "b": 5.676, "c": 11.102}, "sites": [["Mo", "4c", 0, 0.1001, 0.25], ["Fe", "8d", 0.1505, 0.3961, 0.5417], ["P", "8d", 0.0081, 0.2461, 0.6012], ["P", "8d", 0.0872, 0.4381, 0.3559], ["P", "8d", 0.0917, 0.235, 0.0609], ["P", "8d", 0.1686, 0.016, 0.8044], ["P", "8d", 0.1893, 0.3807, 0.7295], ["P", "8d", 0.2025, 0.0315, 0.5002]], "relaxed_in": "r²SCAN", "starting_structure": "a measured one from the Crystallography Open Database"}, "values": {"host_band_gap_eV": 0.64, "stable_charges": [0, -1], "further_charges_may_be_stable": true, "transition_levels": [{"charges": "0/-1", "above_valence_band_eV": null, "below_conduction_band_eV": null}], "formation_energy_with_fermi_level_at_valence_band_top_eV": {"0": null, "-1": 4.1, "-2": 4.9, "-3": 6.02}, "formation_energy_with_fermi_level_in_mid_gap_eV": 3.78, "growth_for_these_energies": {"favours_the_defect": "most", "chemical_potentials_from_elements_at_0_K_eV": {"Mo": -1.98}, "in_equilibrium_with": ["elemental P", "solid MoP₄ from the Materials Project"]}, "opposite_growth": {"chemical_potentials_from_elements_at_0_K_eV": {"Mo": -1.37}, "in_equilibrium_with": ["solid MoP₄ from the Materials Project", "solid MoP₂ from the Materials Project"], "adds_to_formation_energy_eV": 0.61}, "unpaired_electrons": {"-1": 1}}, "ground_state": {"method": "r²SCAN", "program": "our DFT code", "energy_above_hull_meV_per_atom": 3, "magnetic_order": "none"}, "notes_on_the_results": {"notes": ["Aligned by the mean electrostatic potential, HSE06's valence-band top lies 0.47 eV below r²SCAN's, and its conduction-band bottom 0.06 eV above r²SCAN's, whose gap is 0.10 eV with the supercell's settings. Unless it is said below, a deep level stays put while those edges move, so its depth changes by that edge's shift.", "The level (0/−1) isn't given: a further hole may well be held like the one before it, but this method can't show how deeply. It isn't known whether the defect can turn positive.", "At a charge of −1, with one unpaired electron and 61% of the atoms' spin on five Fe and three P, its 8 nearest P (at first 2.48 to 2.57 Å away) move by under 0.05 Å on average.", "These energies put the crystal 3 meV per atom above its competing phases of other formulas, which is within the functional's error, so it is taken as level with them, which narrows the chemical potentials' range or fixes them.", "These further numbers aren't settled. By r²SCAN's own states, at +2, 0, −1, −2, −3 and −4, (0/−1) lies 0.32 eV inside the valence band. A carrier in a wide orbital is counted from its band edge there, and moves with it from r²SCAN to HSE06. The energy of so spread a hole depends on the cell. At its one k-point, the perfect crystal's highest filled level lies 0.11 eV below the valence-band top.", "These numbers aren't settled, and are only for information. With the Fermi level at the valence-band top, the formation energy came out at 4.05 eV or less at a charge of 0. A bound isn't a run's energy, but that of the next charge with a weakly bound carrier added.", "With the Fermi level at the valence-band top, the formation energy is 4.82 eV at a charge of +2 and 7.27 eV at −4. By these runs those charges are never stable, and in a larger cell the defect may not keep them.", "At a charge of −3, where it isn't stable, the last carriers may be the band's own, which only so small a cell holds near the defect. HSE06 may make the gap of a non-magnetic compound of Fe far too wide, as it does pyrite's by over 1 eV, so levels may lie nearer one edge or both than is given. The edges' error also passes into the formation energies of charged states, and of those with a shallow or localised carrier.", "The remaining notes are on the crystal's structure and ground state.", "In r²SCAN, a gap as narrow as this crystal's is often half the real one, or less."], "on_the_method": {"known_error": "This sort of defect wasn't checked systematically, but donors' levels deeper than 0.1 eV were 0.4 eV from measured ones on average, and anion vacancies' 0.6 eV; formation energies were 0.5 eV off for Schottky and Frenkel pairs, nearly all in halides, and a like calculation of neutral oxygen vacancies was 0.8 eV off."}}, "run_times": {"this_property": ["Our DFT code, r²SCAN single point (60 atoms, 12 k-points): 29 s on 4 vCPUs (AMD EPYC).", "Our DFT code, HSE06 single point with band energies (60 atoms, 8 k-points, bands at 2 k-points): 6.2 min on 32 vCPUs (AMD EPYC).", "Our DFT code, r²SCAN single point with band energies (60 atoms, 45 k-points, bands at 4 k-points): 18 s on 16 vCPUs (AMD EPYC).", "Our DFT code, r²SCAN DFPT permittivity and Born charges with their ground state (60 atoms, 12 k-points): 30 min on 16 vCPUs (AMD EPYC).", "Our DFT code, r²SCAN DFPT Γ-point phonons with their ground state (60 atoms, 12 k-points): 11 h on 16 vCPUs (AMD EPYC).", "pydefect, finite-size charge corrections, 22 runs: 2 to 4 s each on 4 vCPUs (AMD EPYC), summing to 62 s.", "Its runs, timed or not, include those on the perfect crystal, and any on an element, but not those behind its hull of competing phases."]}}